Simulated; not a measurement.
{"formula": "CaPuO4", "space_group": "R-3m", "property": "magnetic ground state among collinear orders", "method": {"name": "r²SCAN", "program": "dft", "known_error": "On compounds of Ce, Yb and the actinides in our tests, it told rightly whether a magnet has a net moment or is an antiferromagnet in 29 of 41, and gave moments to 30 of 43 that have no magnetic order."}, "notes": ["The moments are spins alone, and a site's is that within a sphere whose radius is about 0.4 of its atom's shortest bond.", "A label such as O1 counts that element's sites, in the structure's order.", "The values with spin–orbit coupling rest on a further run, with no atom moved and the spins started along c. All the others leave it out. A small change in an actinide's spin doesn't show that the coupling matters little.", "A partly filled 5f shell has several states in r²SCAN, and a calculation can end in one that is up to 0.1 eV per atom above the lowest, with another gap and another ranking of the magnetic orders.", "The moments on plutonium are the spins alone, without the orbital moment, which opposes the spin and is usually as large or larger. The real moments on plutonium, and their order, may be quite different, or they may vanish.", "r²SCAN puts the filled 5f levels of plutonium too high and the empty ones too low, so the real gap may be much wider than r²SCAN's, as it was by 1.5 to 2 eV in our tests of three dioxides."], "caution": "Some of these results are doubtful; see the notes after them.", "values": {"magnetic_order": "ferromagnetic", "kind_of_order_is_decided_in_this_method": false, "net_moment_μB_per_formula_unit": 2.0, "magnetisation_T": 0.31, "site_moments_μB": {"Pu": 1.94, "O1": -0.07, "O2": -0.11}, "with_spin_orbit": {"sizes_of_spin_moments_μB": {"Pu": 1.81}, "net_spin_moment_μB_per_formula_unit": 1.93}, "without_it_on_the_same_k_points": {"sizes_of_spin_moments_μB": {"Pu": 1.94}, "net_spin_moment_μB_per_formula_unit": 2.0}, "list_of_orders_from_another_structure_or_filling": [{"order": "spins opposed in 2/3 of the Pu–Pu pairs at 3.89 Å, 2/3 at 6.19 Å and 1/3 at 6.73 Å", "energy_meV_per_magnetic_atom": -90}, {"order": "spins opposed in 2/3 of the Pu–Pu pairs at 3.89 Å, half at 6.19 Å and 1/3 at 6.73 Å", "energy_meV_per_magnetic_atom": -90}, {"order": "spins opposed in 2/3 of the Pu–Pu pairs at 3.89 Å, 1/3 at 6.19 Å and 1/3 at 6.73 Å", "energy_meV_per_magnetic_atom": -89}, {"order": "spins opposed in 2/3 of the Pu–Pu pairs at 3.89 Å, 2/3 at 6.19 Å and 2/3 at 6.73 Å", "energy_meV_per_magnetic_atom": -83}, {"order": "parallel spins", "energy_meV_per_magnetic_atom": 0}]}, "structure": {"cell": {"a": 3.893, "c": 17.251}, "sites": [["Ca", "3a", 0, 0, 0], ["Pu", "3b", 0, 0, 0.5], ["O", "6c", 0, 0, 0.1386], ["O", "6c", 0, 0, 0.3877]], "relaxed_in": "r²SCAN", "starting_structure": "a calculated one, made by putting other elements into a structure from the Materials Project or the Crystallography Open Database and relaxing it with the learned potential PET-OMat"}, "ground_state": {"method": "r²SCAN", "program": "dft", "energy_above_hull_meV_per_atom": 0}, "notes_on_the_results": {"notes": ["By their coarse meshes of k-points, the list's energies can be several meV off.", "The magnetic order is undecided, since an order that lay near or below parallel spins in rougher runs has no final run on this structure. The values are for the lowest that has one.", "This is the lowest state found from nine collinear starts. The list's distances and energies, per Pu, are from rougher runs with fewer k-points, on the structure to which parallel spins first relaxed. With the two compared states relaxed and with the full k-points, the best other state (spins opposed in 2/3 of the pairs at 3.89 Å, half at 6.19 Å and 1/3 at 6.73 Å) lies 14.5 meV per Pu higher. The gap depends on the magnetic order: on the k-points of the final runs in r²SCAN, an order with opposed spins at +14.5 meV per Pu has a gap about 0.5 eV wider than the given order's. The list leaves out further states, from −83 up. In the list, the state at 0 is a metal.", "Parallel spins gain 143 meV per Pu by a distortion that changes the crystal's symmetry, to which an opposed order led. Much of that gain may come from another filling of the f orbitals, and not from the atoms' moves.", "A distortion to a lower symmetry strains the crystal by up to 2.6% and shifts atoms by up to 0.03 Å, which is averaged out in the structure that is given. Before that averaging, Pu has 8 O (2 at 1.94, 4 at 2.26 and 2 at 2.37 Å).", "Another order, which lay 0.4 meV per Pu below parallel spins in the rougher runs, has no final run on this state's structure. So their lead may be smaller.", "The list is from before parallel spins gained 143 meV per Pu, so its differences hold much of that gain, and aren't couplings of the spins."]}}